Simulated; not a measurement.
{"formula": "SrZn3", "space_group": "Cmcm", "property": "optical response and colour of a metal", "method": {"name": "r²SCAN", "program": "dft", "known_error": "In our tests on 21 metals, its reflectance near 633 nm missed the measured one by 4 percentage points in the median, but by 19 to 28 in copper, TiN and AuAl₂, and in an earlier test by 38 in VN."}, "notes": ["The spectrum is that of independent particles, without local fields or spin–orbit coupling. The free electrons' damping isn't calculated, but taken as 0.1 eV. The transitions between bands are smeared by 0.1 eV, and their lifetimes, which would smooth peaks and dips, are left out.", "A reflectance is a flat surface's at normal incidence, and the colour is that of its mirror reflection in daylight. They and ε are means over polarisations. The film is free-standing and has that mean ε, and the sunlight is AM1.5G. The sphere is far smaller than the wavelength, and a value for a range is a mean over photon energy. The dip is the lowest clear local minimum from 390 to 750 nm, and its place is only rough.", "The lowest plasmon is taken as the first energy at which ε₁ rises through zero with an ε₂ under 2, or under 5 if that zero is sharp. The strongest peak of energy loss can lie far higher. Over 8 eV ε₁ often grazes zero, so the plasmon can be many eV wide, and another zero could have counted. Its energy hasn't been tested against measurement."], "structure": {"cell": {"a": 4.174, "b": 11.365, "c": 7.311}, "sites": [["Sr", "4c", 0, 0.0414, 0.25], ["Zn", "4c", 0, 0.7621, 0.25], ["Zn", "8f", 0, 0.3221, 0.0662]], "relaxed_in": "r²SCAN", "starting_structure": "a calculated one from the Alexandria database"}, "values": {"unscreened_plasma_energy_of_free_electrons_eV": 4.81, "least_unscreened_plasma_energy_over_polarisations_eV": 3.47, "polarisation_of_plasmon_and_onset": "along c", "lowest_plasmon_eV": 10.46, "interband_onset_eV": null, "reflectance_percent": {"450 nm": 55, "550 nm": 53, "633 nm": 56, "650 nm": 58}, "permittivity_at_633_nm": {"ε1": -5.4, "ε2": 14}, "dip_in_reflectance": {"wavelength_nm": 510, "reflectance_percent": 52}, "interband_ε2": {"0.5 eV": 61, "0.75 eV": 41, "1 eV": 28, "1.25 eV": 21, "1.5 eV": 18, "2 eV": 13, "3 eV": 12, "5 eV": 3.5}, "plasmonic_quality_−ε1/ε2_at_633_nm": 0.39, "colour_CIELAB": {"L*": 78, "a*": 2, "b*": -1, "C*": 3}, "sunlight_absorbed_by_an_opaque_piece_percent": 37, "daylight_through_a_10_nm_film_percent": 31, "width_of_hyperbolic_range_eV": 0.0, "absorption_of_a_small_sphere_in_water_um2_per_um3": {"400 to 700 nm": 19, "700 to 1350 nm": 5.8}, "mean_interband_ε2_from_800_to_2500_nm": 31}, "ground_state": {"method": "r²SCAN", "program": "dft", "energy_above_hull_meV_per_atom": 18, "magnetic_order": "none"}, "notes_on_the_results": {"notes": ["The free electrons' plasma energy is 4.81 eV (4.9 along a, 3.5 along b and 5.8 along c). The plasmon is given for light polarised along c, where the crystal conducts best. That polarisation's ε₁ first rises through zero at 2.06 eV, but with an ε₂ of 11 that is too damped to count as a plasmon. The lowest zero that is sharp, or has little loss, is the plasmon at 10.46 eV.", "For light polarised along c, the ε₂ of the transitions between bands is already over 1 at 0.3 eV, the lowest energy that is looked at, so no onset is given. A clear window, in which it stays under 1 just above the plasmon, is looked for only where the plasmon lies under 5 eV.", "At 633 nm, by axis, ε is −8.6 + 16i along a, −5.1 + 15i along b and −2.4 + 10i along c. Depending on the polarisation, it reflects 63% along a, 57% along b and 48% along c, a contrast of 14 points by the unrounded values.", "The absorption of a small sphere of it in water has no strong, clear peak between 0.5 and 5 eV, but rises to 170 μm² per μm³ by 5 eV. The sphere's plasmon needs ε₁ near −3.5 and a small ε₂.", "From 2.07 eV to 2.38 eV, ε₁ is negative for one polarisation and positive for another, and that is the widest of several such stretches. But to count as hyperbolic it has to be larger in size than ε₂ in both, and no such range is 0.05 eV wide. Within that stretch it comes nearest at 2.20 eV, where ε is −6.1 + 14i along a, −3.9 + 11i along b and 2.8 + 15i along c."]}, "run_times": {"this_property": ["r²SCAN single point with independent-particle optics (8 atoms, 384 k-points, 108 bands, k·p interpolation between the k-points): 2.2 min on 4 vCPUs (Intel Xeon)."]}}